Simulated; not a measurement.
{"material": "amorphous Ti₀.₉Ca₀.₁O₁.₉ on GaN", "family": "amorphous insulators on GaN and silicon carbide", "design": {"channel": "GaN", "host": "Ti", "guest": "Ca", "share": 0.1, "nitrogen": 0}, "what": "band alignment of amorphous Ti₀.₉Ca₀.₁O₁.₉ on GaN(0001)", "method": "The line-up is the mean of 10 stacks in r²SCAN, and the insulator's edges are the median of 6 vibrating cells in dielectric-dependent PBE0. All were quenched with the learned potential PET-MAD. The channel's edges are HSE06's, with spin–orbit coupling. The code is our DFT code, but for the channel's lattice and spin–orbit shift and the permittivity, which are VASP's. The interfaces are abrupt, with no interlayer. A stack has a gap if r²SCAN gives it over 0.3 eV at its one k-point. The others are averaged in, and the barriers are unsound if they are the majority. VASP is version 6.6.1, in our patched build r9 for the channel, and our patched build r10 for the permittivity. Stacks and cells of the glass are tested by their structures, with limits of our own, and those that fail are left out of the means. A stack fails if no chain of bonds leads through its insulator, if it holds a molecule of N₂, or if it partly crystallised. A cell of the glass fails for either of the last two reasons, and also counts as partly crystallised if neighbouring cations' bond-order vectors q₆ overlap by over 0.5 on average. One with a bond between two anions is also run in r²SCAN on 2×2×2 k-points, and fails unless it has a gap of at least 0.5 eV there. Any that fail several tests are counted under only one. The method's own check against measurements was made without these tests. In 4 of the 6 cells of the glass that count, the conduction edge passes over a different number of empty levels in the snapshot than at rest, so its shift with the vibrations is partly a change of level. PET-MAD gives forces in two ways, as the gradient of its energy and by a quicker direct prediction, which needn't agree with it. The glass alone was quenched with the gradient. The stacks, and the glasses in the method's own check against measurements, were quenched with the direct forces. On average, the middles of the stacks' films are 93% as dense as the glass. The optical permittivity is from r²SCAN in VASP.", "check_against_measurements": {"summary": "Barriers for holes were compared with 18 photoemission values from three groups, mostly of simple oxides on GaN. A change of insulator within one group's values was 0.63 eV off, against 1.03 eV for predicting no change, but among the metal oxides alone it was hardly better than predicting no change. Barriers for electrons failed the same check (1.6 eV off, no better than no change), and oxynitrides, the interface's own dipole and the other properties are unchecked.", "properties": {"barrier for holes": {"bar": "missed, with an error in a change of 0.63 eV, where 0.5 was allowed and predicting no change gives 1.03", "least_change_taken_as_resolved": "0.65 eV"}}, "failed": {"barrier for electrons": "an error in a change of 1.63 eV, against a bar of 0.50 and 1.60 for predicting no change"}}, "known_limit": "Against 12 measured cases on GaN and SiC, ten of this method's conduction edges were within about 0.8 eV, as often high as low. MgO's was about 3 eV too low, and that of an oxide of Al and Ti 1.5 eV too high. So a change in the barrier for electrons between insulators was no better than predicting none.", "caveats": ["By our own rule, a cell is partly crystallised if its cations' strongest Bragg peak is over half a perfect crystal's. Glassy ones have 0.15 to 0.4 of it, and some lie between.", "The hybrid's gaps of these glasses can miss those of real films by about 2 eV either way. Silica's is 9.9 eV against a measured 8.9 (Afanas'ev and Stesmans, 2000), and MgO's barriers on GaN are 2.3 eV for holes and 0.1 for electrons, against a measured 1.2 and 2.8 (Supardan and colleagues, 2019)."], "against_photoemission": "This very pair wasn't compared. In the check's TiO₂ on GaN, the insulator's conduction edge over the channel's valence edge is 0.53 eV above one group's measured value, and the barrier for holes is 0.34 eV above one group's measured value. This design may miss by another amount.", "percent_of_stacks_with_a_gap": 100.0, "channel_gap_ev": 3.154, "values": {"electron_barrier_ev": 0.746, "hole_barrier_ev": 1.079, "insulator_gap_ev": 4.98, "density_g_cm3": 3.229, "optical_permittivity": 4.357}, "standard_errors_of_sampling": {"electron_barrier_ev": 0.087, "hole_barrier_ev": 0.094, "insulator_gap_ev": 0.135, "density_g_cm3": 0.071, "optical_permittivity": 0.115}, "tests_of_the_structures": {"stacks": {"calculated": 10, "passed": 10}, "cells_of_the_glass": {"calculated": 6, "passed": 6}}, "definitions": "The barrier for holes is the channel's valence edge less the insulator's, and that for electrons is the insulator's conduction edge less the channel's. By our own rule, the glass's valence edge passes over one filled level for every 20 anions, which in oxides usually puts it 0.2 to 0.7 eV under the highest, and with nitrogen can put it further. Its conduction edge passes over up to as many empty levels that are spread over fewer than ten atoms.", "run_times": ["r²SCAN and HSE06 on the channel's crystal in our DFT code (4 atoms): 11 s on 16 vCPUs (Intel Xeon).", "melt and quench of the insulator on the channel with PET-MAD, 10 runs (287 atoms): 1,204 to 1,695 s each on 16 vCPUs (AMD EPYC).", "r²SCAN relaxation of the stack in our DFT code, 10 runs (377 atoms): 394 to 1,107 s each on 16 vCPUs (Intel Xeon).", "melt, quench and vibrations of the glass with PET-MAD, on its energy's gradient, 6 runs (107 atoms): 3,838 to 4,929 s each on 4 vCPUs (AMD EPYC).", "r²SCAN relaxation of the glass in our DFT code, 6 runs (107 atoms): 153 to 677 s each on 16 vCPUs (AMD EPYC, Intel Xeon).", "levels of the glass in our DFT code, once with HSE06 and twice with dielectric-dependent PBE0, 6 runs (107 atoms): 368 to 1,135 s each on 16 vCPUs (AMD EPYC, Intel Xeon)."]}